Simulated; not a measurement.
{"material": "amorphous La₅₃Si₂₆Al₂₁ oxide", "nominal_atomic_percent": {"Al": 7.98, "La": 20.15, "O": 61.98, "Si": 9.89}, "how_its_cells_were_made": "The learned potential PET-MAD-S 1.6 cooled 6 melts of about 100 atoms (starting temperature 3800 to 4300 K) at 84 to 95 K/ps, with its pressure corrected to DFT's, to 45% of their starting temperature, and then to 300 K in a few ps. VASP, in r²SCAN+rVV10 without spin, then relaxed each glass's atoms and volume at 0 K. Springs kept the hot anions from pairing. So fast a quench leaves more disorder than a real glass has, and the composition may really crystallise or unmix.", "cell": "Number 4 of 6. One cell's values scatter about the glass's.", "atoms_in_the_cell": {"Al": 8, "La": 20, "O": 62, "Si": 10}, "structure": {"method": "A learned potential's quench, last relaxed in r²SCAN+rVV10 by our DFT code.", "cubic_cell_side_angstrom": 11.42, "positions_angstrom": {"Al": [[1.99, 10.34, 8.46], [2.51, 7.1, 0.88], [9.68, 6.13, 0.62], [9.58, 7.31, 5.3], [7.97, 3.32, 8.4], [0.61, 0.87, 6.26], [5.75, 4.78, 6.95], [5.97, 10.19, 6.77]], "La": [[3.33, 6.06, 5.44], [8.41, 0.72, 6.55], [6.68, 5.13, 10.82], [4.39, 9.98, 1.54], [4.04, 1.31, 6.4], [1.19, 0.54, 2.74], [0.31, 9.35, 0.02], [6.48, 0.0, 9.88], [4.41, 3.61, 2.14], [0.89, 9.26, 5.66], [8.69, 2.64, 2.37], [10.23, 0.77, 9.59], [0.58, 3.78, 1.15], [7.59, 9.87, 3.68], [2.83, 1.02, 10.73], [11.39, 4.0, 4.93], [2.07, 3.66, 7.96], [0.53, 6.75, 8.69], [3.87, 8.11, 9.64], [6.34, 6.54, 3.27]], "O": [[11.2, 4.39, 8.49], [4.86, 0.36, 0.02], [10.32, 8.3, 9.32], [5.04, 8.62, 3.8], [6.43, 4.1, 8.39], [11.19, 2.55, 2.95], [6.38, 2.28, 2.29], [4.59, 1.93, 4.12], [8.24, 7.65, 4.29], [3.18, 1.76, 8.46], [2.94, 5.65, 9.39], [4.54, 4.06, 11.01], [9.48, 5.67, 5.91], [9.07, 9.51, 0.77], [8.77, 4.3, 9.62], [2.98, 8.35, 5.41], [10.8, 5.57, 10.73], [2.33, 2.22, 1.57], [8.92, 10.31, 8.33], [4.59, 10.39, 5.74], [2.9, 10.33, 3.71], [10.65, 7.17, 1.63], [8.11, 1.64, 8.8], [1.48, 2.35, 5.85], [8.91, 0.11, 2.55], [8.29, 7.07, 0.08], [5.97, 6.88, 9.51], [3.49, 10.34, 9.35], [6.79, 9.32, 10.78], [1.35, 5.47, 6.38], [10.83, 0.03, 0.77], [10.73, 2.86, 10.66], [2.58, 5.34, 0.71], [7.47, 10.04, 5.92], [0.84, 10.95, 9.66], [8.4, 0.55, 11.35], [4.04, 7.84, 0.57], [9.34, 4.56, 1.26], [5.64, 6.57, 6.98], [1.83, 11.17, 6.91], [4.16, 4.12, 6.63], [8.63, 3.34, 6.79], [11.1, 7.55, 4.26], [6.3, 5.05, 1.61], [10.69, 1.18, 7.31], [4.26, 5.4, 3.56], [6.02, 0.37, 7.49], [6.86, 8.48, 1.82], [8.04, 7.69, 7.98], [0.12, 11.3, 4.87], [1.65, 7.63, 10.82], [1.63, 7.68, 2.31], [2.11, 10.62, 0.93], [6.84, 4.81, 5.51], [10.13, 8.38, 6.67], [0.62, 5.36, 3.12], [2.01, 3.47, 10.44], [1.71, 8.65, 7.99], [5.77, 11.21, 2.99], [5.72, 8.97, 8.0], [7.23, 1.27, 4.57], [9.03, 3.81, 4.29]], "Si": [[5.97, 1.3, 3.54], [3.08, 4.66, 10.69], [3.91, 9.43, 4.61], [9.31, 8.75, 8.12], [0.27, 6.93, 2.85], [7.71, 8.57, 0.44], [6.44, 7.5, 8.08], [9.24, 11.15, 1.04], [10.38, 4.22, 9.86], [8.41, 4.46, 5.62]]}}, "density": {"method": "The volume that VASP's r²SCAN+rVV10 gave after the learned potential's quench.", "known_error": "It was 4% from the measured density (root mean square) in 45 oxide glasses and dense films.", "g_per_cm3": 4.76}, "thermal_conductivity": {"method": "Calculated by the harmonic theory of Allen and Feldman, in r²SCAN+rVV10 without spin, by our plane-wave PAW DFT code. That relaxed the cell's atoms again at its volume, to 0.003 eV/Å, and found its force constants by perturbation theory, at 500 eV and Γ. They were interpolated to 4×4×4 wavevectors, with the long-ranged forces of the Born charges. A mode's diffusivity sums its couplings to the others by the heat flux, and we gave that sum's delta function a Gaussian's standard deviation of 1.1 meV, which is four spacings of the lower half of the modes. The modes have Bose–Einstein statistics, and the structure is frozen at every temperature. Anharmonicity, the long free paths of sound waves, any electrons' heat and a film's interfaces are left out.", "known_error": "It usually reads low, and it failed its check on films. For about 55 bulk oxide glasses at room temperature, it gave a median 0.8 of the measured value, and 0.65 to 1.1 for eight in ten. About a quarter of those were measured as diffusivities, which we multiplied by our own heat capacities. For 19 oxide and nitride films the median was 0.8 too, but that range was 0.5 to 1.6, and it predicted the changes between one laboratory's films no better than assuming none. In–Zn and In–Ga–Zn oxides read 0.45 to 0.75, and no oxide of Hf or Zr could be checked. Other temperatures are nearly unchecked, and the cold values can be much lower still, as Si₃N₄'s was at 100 K.", "at_300_k_w_per_m_k": 0.625, "along_x_y_and_z_at_300_k_w_per_m_k": [0.601, 0.626, 0.648], "by_temperature_w_per_m_k": {"100 K": 0.345, "150 K": 0.457, "200 K": 0.535, "250 K": 0.588, "300 K": 0.625, "400 K": 0.673, "500 K": 0.701, "600 K": 0.718}}, "dielectric_response": {"method": "Perturbation theory in r²SCAN+rVV10 by our DFT code, on a shifted 2×2×2 mesh, with the ions' part from the harmonic modes at Γ. One soft mode can dominate that part in a cell.", "known_error": "These weren't themselves checked against measurements. In 356 oxide cells both constants were a median 2% above those of a method in VASP, whose static constant erred by about 25% against measured oxides. That one was 1.6 to 1.8 times too high for five of nine films with much La or Zr, and only 0.4 to 0.6 of the four highest measured constants, those of Nb₂O₅, SrTa₂O₆, LaLuO₃ and a bismuth borate.", "electronic_dielectric_constant": 3.36, "static_dielectric_constant": 15.5, "mean_born_charges_e": {"Al": 2.62, "La": 3.97, "O": -2.14, "Si": 3.2}}, "run_times": ["r²SCAN+rVV10 relaxation, perturbation theory with a field and Allen–Feldman sums in our DFT code (100 atoms): 935 s on 16 vCPUs (AMD EPYC)."]}